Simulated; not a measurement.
{"formula": "Sr2SnGe2", "space_group": "P4/mbm", "property": "relaxed structure and formation energy", "method": {"name": "r²SCAN", "program": "dft", "known_error": "On alloys and other crystals with few anions or none in our tests, it missed measured formation enthalpies by 0.05 eV per atom and volumes by 1.5% on average. Its competing phases and elements may have used any of our builds. Put on one zero, their energies agreed within 0.13 meV per atom in nine of ten, but about one magnetic run in fifty ended in another state."}, "notes": ["A learned potential took the relaxation's first steps, and DFT finished it. No distortion of lower symmetry was looked for, except any that an order of spins or orbitals brings, so the crystal may be unstable against one.", "The values with spin–orbit coupling rest on a further run, with no atom moved. All the others leave it out.", "The hull is built from a list of measured and predicted phases of these elements, in the same method. Most of those were relaxed by a learned potential and then loosely by DFT, which in a few left the potential's cell as it was.", "The states at the Fermi level are averaged over about 0.1 eV.", "The formation energy is relative to fcc Sr (ferromagnetic in r²SCAN, unlike the real metal; the moments lower that metal by about 8 meV per Sr atom), grey Sn and diamond Ge.", "r²SCAN puts grey tin, the reference for Sn, about 0.1 eV per atom too far below white tin, the metal (against the real difference in Mehl et al., arXiv:2010.07168). So a metal's formation energy can be about 0.1 eV too high for each Sn atom, as our fit to measured intermetallics also finds, with a wide scatter. That changes its energy above the hull only where elemental Sn is a competing phase."], "values": {"formation_energy_eV_per_atom": -0.611, "energy_above_hull_meV_per_atom": 50, "cohesive_energy_eV_per_atom": 3.53, "band_gap_eV": 0.0, "states_at_fermi_level_per_eV_per_atom": 0.43, "unenhanced_sommerfeld_coefficient_mJ_per_K2_per_mol_of_atoms": 1.01, "density_g_per_cm3": 5.25, "volume_Å3_per_atom": 27.76, "magnetic_order": "none", "formation_energy_with_spin_orbit_eV_per_atom": -0.611, "band_gap_with_spin_orbit_eV": 0.0, "states_at_fermi_level_with_spin_orbit_per_eV_per_atom": 0.43, "dimensions_of_bonding": 3, "is_polar": false, "nearest_neighbours_Å": {"Ge–Ge": 2.5, "Sn–Ge": 3.08, "Sr–Ge": 3.24}, "neighbours": {"Sr": "6 Ge (2 at 3.24 and 4 at 3.31 Å), 4 Sn at 3.68 Å and 5 Sr (1 at 3.90 and 4 at 3.98 Å)", "Sn": "4 Ge at 3.08 Å and 8 Sr at 3.68 Å", "Ge": "1 Ge at 2.50 Å, 2 Sn at 3.08 Å and 6 Sr (2 at 3.24 and 4 at 3.31 Å)"}, "lowest_mixture_of_other_formulas": [{"formula": "SrGe2", "space_group": "P-3m1", "share_of_atoms": 0.6, "formation_energy_eV_per_atom": -0.572, "structure_is_from": "the Materials Project"}, {"formula": "SrSn", "space_group": "Cmcm", "share_of_atoms": 0.4, "formation_energy_eV_per_atom": -0.795, "structure_is_from": "the Materials Project"}], "energy_above_that_mixture_meV_per_atom": 50}, "structure": {"cell": {"a": 7.664, "c": 4.727}, "sites": [["Sr", "4g", 0.1797, 0.6797, 0], ["Sn", "2b", 0, 0, 0.5], ["Ge", "4h", 0.3845, 0.8845, 0.5]], "relaxed_in": "r²SCAN", "before_relaxation": {"source": "a calculated one from the Alexandria database", "space_group": "P4/mbm", "cell": {"a": 7.698, "c": 4.759}, "sites": [["Sr", "4g", 0.1789, 0.6789, 0], ["Sn", "2b", 0, 0, 0.5], ["Ge", "4h", 0.3834, 0.8834, 0.5]]}}, "notes_on_the_results": {"notes": ["Another structure of this formula, one built by analogy with a form of Sr₂PbGe₂, in space group Cmmm, lies 14 meV per atom below the crystal. That structure has a formation energy of −0.625 eV per atom and 28.2 Å³ per atom, and is listed with 5 atoms in its primitive cell. On its own mesh of k-points, that structure's gap is zero in r²SCAN.", "The relaxed crystal is itself among the listed phases, one built by analogy with a form of Ca₂SnGe₂.", "No moments survive from a start with parallel spins."]}, "run_times": {"relaxation_and_ground_state": ["The learned potential PET-MAD, first guess at the structure, which DFT may not use (10 atoms): 14 s on 4 vCPUs (AMD EPYC).", "r²SCAN single point, 4 runs (10 atoms): from 13 s (128 k-points, light settings) to 22 s (128 k-points, spin-polarised, light settings) on 4 vCPUs (AMD EPYC), summing to 71 s.", "r²SCAN relaxation (10 atoms, 128 k-points, 3 steps): 19 s on 4 vCPUs (AMD EPYC).", "r²SCAN single point with band energies (10 atoms, 160 k-points, bands at 90 k-points): 9 s on 16 vCPUs (AMD EPYC).", "r²SCAN single point with density of states (10 atoms, 64 k-points, 512-point k-mesh for the density of states): 27 s on 4 vCPUs (AMD EPYC).", "r²SCAN+SOC single point with density of states (10 atoms, 64 k-points, 512-point k-mesh for the density of states): 22 s on 16 vCPUs (AMD EPYC).", "Together these used 17 vCPU-minutes."]}}